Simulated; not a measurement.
{"formula": "ScAsS", "space_group": "Pnma", "property": "electric field gradients and quadrupole couplings", "method": {"name": "r²SCAN", "program": "dft", "known_error": "In our tests on 74 crystals, 83 quadrupole couplings of various elements lay typically 10% from the measured ones, and within 25% four times in five, though small ones can be far off."}, "notes": ["The gradients are for atoms at rest. Vzz is the tensor's principal value of largest size. A coupling is the size of eQVzz/h, for the isotope's tabulated quadrupole moment Q (Stone, IAEA, INDC(NDS)-0833, 2021)."], "caution": "The crystal's structure or ground state is in some doubt; see the notes after the results.", "structure": {"cell": {"a": 6.618, "b": 3.506, "c": 10.214}, "sites": [["Sc", "4c", 0.2409, 0.25, 0.1898], ["As", "4c", 0.38, 0.25, 0.468], ["S", "4c", 0.4657, 0.25, 0.8218]], "relaxed_in": "r²SCAN", "starting_structure": "a calculated one from the Alexandria database"}, "values": {"sites": {"Sc": {"Vzz_1e21_V_per_m2": 2.97, "asymmetry": 0.17, "isotope": "45Sc", "quadrupole_coupling_size_MHz": 15.8, "highest_NQR_line_MHz": 3.37}, "As": {"Vzz_1e21_V_per_m2": -23.0, "asymmetry": 0.27, "Vzz_axis": "at 89° to its shortest bond (to As)", "isotope": "75As", "quadrupole_coupling_size_MHz": 173, "highest_NQR_line_MHz": 87.5}, "S": {"Vzz_1e21_V_per_m2": -3.49, "asymmetry": 0.16, "isotope": "33S", "quadrupole_coupling_size_MHz": 5.86, "highest_NQR_line_MHz": 2.94}}}, "ground_state": {"method": "r²SCAN", "program": "dft", "energy_above_hull_meV_per_atom": 111, "magnetic_order": "none"}, "notes_on_the_results": {"notes": ["By Löwdin's projections, As's p orbital along the axis of Vzz holds 1.43 electrons, and the two across it 1.02 each on average. These counts move charge from anions to cations, so they compare only between sites with like neighbours, and to about 0.03 electron. In our tests such counts followed large changes of a gradient, but not always those of about 10%.", "The remaining notes are on the crystal's structure and ground state.", "In r²SCAN, a gap as narrow as this crystal's is often half the real one, or less."]}, "run_times": {"this_property": ["r²SCAN single point with electric field gradients (12 atoms, 162 k-points): 14 s on 4 vCPUs (AMD EPYC).", "r²SCAN single point (12 atoms, 162 k-points): 20 s on 4 vCPUs (AMD EPYC).", "Together these used 2.3 vCPU-minutes."]}}